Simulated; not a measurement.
{"material": "Fm-3m VN(100) on Pnma SrNbO₃(010)", "family": "joints between two conductors", "design": {"substrate": "SrNbO3", "film": "VN", "fit": 1}, "method": "One abrupt interface between two stoichiometric slabs in vacuum, at 0 K, with the film strained to the substrate. Indices are on the axes of each space group's standard setting. Each crystal was relaxed beforehand in r²SCAN+rVV10 in VASP. The learned potential PET-MAD ranked its faces and endings, and with D3 chose the arrangement, and but for magnetic metals and some other magnets set the film's thinning and inner displacements and each slab's far face, which DFT holds as they are. r²SCAN+rVV10 in our DFT code (PAW, 480 eV, dipole correction) relaxed up to 6 Å on each side of the interface, and the same atoms of each slab alone, for up to three pairs of endings. The values are those of the pair with the highest work of separation less the cost of its two cuts, which is the potential's less what the bare slabs gain in DFT.", "check_against_measurements": {"summary": "The works were compared with published values for 30 pairs. The 6 pairs of solid elements, whose values rest on estimated surface energies, were 0.27 J/m² off (root mean square), but the 24 of a metal on a carbide, nitride or boride, mostly measured as liquid drops and then raised by 28% (the median by which the solid metals' calculated surface energies exceed their liquids' measured surface tensions), were 1.3 J/m² too high on average, and their differences hardly beat predicting none (1.15 against 1.26 J/m²). The work functions of 41 faces, nearly all of elements, were 0.31 eV off, and 0.11 eV too low on average. Works between other compounds, and the distance, are unchecked. About a fifth of the library was added after this comparison: most of its magnets, ordered alloys and semimetals, every crystal of over 24 atoms, and those with Pr, Nd or a noble gas.", "properties": {"work of separation": {"bar": "missed, with an error in a change of 1.18 J/m², against a bar of 0.45 and 1.44 for predicting no change", "least_change_taken_as_resolved": "1.45 J/m²"}, "contact potential": {"bar": "missed, with an error in a change of 0.41 eV, against a bar of 0.30 and 0.82 for predicting no change", "least_change_taken_as_resolved": "0.45 eV"}}}, "warnings": ["SrNbO₃ is taken to have no magnetic order, and so has no spin here, whether or not r²SCAN would give it a moment.", "VN is taken to have no magnetic order, and so has no spin here, whether or not r²SCAN would give it a moment.", "Nothing tests how far the two crystals would react in time, or whether this interface could be grown. Other faces, endings or oxygen contents can give very different values."], "substrate": {"formula": "SrNbO3", "space_group": "Pnma", "lattice_lengths_A": [5.676, 8.051, 5.684], "face": "(010)", "cells_in_the_ending": 1, "outer_planes_before_relaxing": "Nb₂O₄, Sr₂O₂ at 2.1 Å", "on_the_relaxed_bare_face": "each element's outermost atom lies at a depth of 0.0 Å for O, 0.1 Å for Nb and 1.9 Å for Sr", "bare_work_function_eV": 1.95}, "film": {"formula": "VN", "space_group": "Fm-3m", "lattice_lengths_A": [4.099, 4.099, 4.099], "face": "(100)", "cells_in_the_ending": 1, "outer_planes_before_relaxing": "VN, VN at 2.0 Å", "on_the_relaxed_bare_face": "each element's outermost atom lies at a depth of 0.0 Å for N and 0.3 Å for V", "note": "The lattice lengths are the unstrained crystal's, and the bare levels the strained film's.", "bare_work_function_eV": 3.82}, "fit": "4 cells of VN(100) on 1 of SrNbO₃(010), with [01-1] along [100], in 32.3 Å² and 78 atoms; the film is strained by −2.0% and −2.1% in the plane and +1.4% along its normal", "values": {"work_of_separation_J_per_m2": 2.56, "shortest_distance_across_A": 2.13, "contact_potential_eV": 1.87}, "standard_errors": {}, "definitions": {"work_of_separation_J_per_m2": "The energy to part the interface into two relaxed slabs, with the film still strained.", "shortest_distance_across_A": "The shortest distance between an atom of the substrate and one of the film.", "contact_potential_eV": "The film's work function less the substrate's, on the bare faces that join."}, "search": ["the learned potential PET-MAD, with D3's dispersion, relaxed 32 placings of 2 pairs of endings, and has a work of separation of 2.72 J/m² for this one", "SrNbO₃ ends, before relaxing and in one cell of its face, in Nb₂O₄, Sr₂O₂ at 2.1 Å", "VN ends, before relaxing and in one cell of its face, in VN, VN at 2.0 Å"], "other_endings": ["in the same DFT with SrNbO₃ ending in Sr₂O₂, Nb₂O₄ at 2.0 Å, which ranks 1.25 J/m² behind: contact potential +1.43 eV and work of separation 1.30 J/m², with a bare work function of 2.39 eV for SrNbO₃ and N–Sr nearest across (its joined cell's furthest atom, of N, moved 0.29 Å)"], "bonding": "shortest distance across 2.13 Å (V–O, the film's atom first); contacts within 1.17 times their covalent radii and 0.7 Å of both atoms' shortest: V–O 12.4 per nm² at 2.13–2.16 Å, N–Nb 6.2 per nm² at 2.15–2.16 Å, V–Nb 18.6 per nm² at 2.78–2.82 Å", "structure": {"cell_A": [[5.676, 0.0, 0.0], [0.0, 5.684, 0.0], [0.0, 0.0, 35.84]], "symbols": "Sr Sr O O O O Nb Nb O O Sr Sr O O O O Nb Nb O O Sr Sr O O O O Nb Nb O O V N V N V N V N V N V N V N V N V N V N V N V N V N V N V N V N V N V N V N V N V N V N V N V N", "substrate_atoms": 30, "positions_from_the_learned_potential_A": [[5.52, 2.75, 6.83], [2.7, 0.09, 6.82], [2.92, 2.55, 6.67], [0.06, 0.28, 6.67], [4.1, 4.4, 8.5], [1.27, 4.12, 8.5], [5.66, 5.67, 8.65], [2.82, 2.85, 8.65], [1.55, 1.28, 8.84], [4.39, 1.56, 8.85], [0.08, 2.84, 10.73], [2.92, 0.01, 10.72], [2.81, 3.05, 10.67], [5.65, 5.47, 10.67], [4.37, 1.54, 12.53], [1.54, 1.31, 12.53], [2.84, 2.85, 12.7], [0.01, 5.68, 12.7], [1.3, 4.14, 12.78], [4.14, 4.39, 12.78], [5.67, 2.83, 14.83], [2.83, 0.01, 14.83], [2.85, 2.71, 14.66], [0.01, 0.14, 14.66], [4.25, 4.26, 16.54], [1.42, 4.27, 16.54], [5.68, 0.01, 16.75], [2.84, 2.84, 16.75], [1.41, 1.42, 16.62], [4.25, 1.42, 16.62], [2.8, 5.51, 28.9], [4.22, 1.25, 29.17], [1.38, 1.24, 27.1], [2.8, 5.5, 26.96], [2.8, 5.51, 24.91], [1.38, 1.24, 24.91], [1.26, 1.21, 22.89], [2.82, 5.56, 22.82], [2.82, 5.48, 20.67], [1.41, 1.28, 20.81], [1.32, 1.32, 18.71], [2.83, 5.65, 18.69], [5.64, 5.51, 28.9], [1.38, 1.25, 29.17], [4.21, 1.24, 27.1], [5.64, 5.5, 26.96], [5.63, 5.51, 24.91], [4.22, 1.24, 24.91], [4.35, 1.24, 22.88], [5.63, 5.4, 22.91], [5.6, 5.64, 20.96], [4.18, 1.32, 20.8], [4.3, 1.41, 18.71], [5.62, 5.58, 18.87], [2.8, 2.67, 28.9], [4.22, 4.09, 29.17], [1.38, 4.08, 27.1], [2.8, 2.66, 26.96], [2.8, 2.66, 24.91], [1.38, 4.09, 24.91], [1.51, 4.08, 22.87], [2.79, 2.55, 22.91], [2.77, 2.81, 20.96], [1.35, 4.16, 20.79], [1.46, 4.26, 18.67], [2.78, 2.74, 18.87], [5.64, 2.67, 28.9], [1.38, 4.09, 29.17], [4.21, 4.08, 27.1], [5.64, 2.66, 26.96], [5.63, 2.66, 24.91], [4.22, 4.09, 24.91], [4.11, 4.05, 22.89], [5.65, 2.72, 22.82], [5.66, 2.64, 20.66], [4.25, 4.12, 20.8], [4.17, 4.17, 18.68], [5.67, 2.81, 18.67]], "relaxed_positions_A": [[5.52, 2.75, 6.83], [2.7, 0.09, 6.82], [2.92, 2.55, 6.67], [0.06, 0.28, 6.67], [4.1, 4.4, 8.5], [1.27, 4.12, 8.5], [5.66, 5.67, 8.65], [2.82, 2.85, 8.65], [1.55, 1.28, 8.84], [4.39, 1.56, 8.85], [0.08, 2.84, 10.73], [2.92, 0.01, 10.72], [2.81, 3.05, 10.67], [5.65, 5.47, 10.67], [4.4, 1.56, 12.54], [1.56, 1.28, 12.54], [2.84, 2.85, 12.69], [0.0, 5.67, 12.69], [1.27, 4.11, 12.79], [4.11, 4.41, 12.78], [5.66, 2.82, 14.85], [2.83, 0.02, 14.85], [2.85, 2.7, 14.67], [0.01, 0.14, 14.67], [4.26, 4.26, 16.57], [1.41, 4.26, 16.56], [5.67, 0.0, 16.77], [2.84, 2.84, 16.77], [1.42, 1.42, 16.65], [4.25, 1.41, 16.65], [2.84, 5.6, 28.97], [4.26, 1.34, 29.24], [1.42, 1.33, 27.17], [2.84, 5.6, 27.02], [2.83, 5.6, 24.97], [1.42, 1.34, 24.97], [1.26, 1.31, 22.97], [2.84, 5.67, 22.89], [2.83, 5.66, 20.66], [1.43, 1.42, 20.85], [1.4, 1.39, 18.77], [2.83, 5.66, 18.67], [5.67, 5.6, 28.97], [1.42, 1.34, 29.24], [4.25, 1.33, 27.17], [5.67, 5.6, 27.02], [5.67, 5.6, 24.97], [4.25, 1.34, 24.97], [4.41, 1.31, 22.96], [5.67, 5.46, 23.0], [5.67, 5.73, 21.08], [4.24, 1.42, 20.85], [4.26, 1.39, 18.78], [5.67, 5.65, 18.93], [2.84, 2.76, 28.97], [4.26, 4.18, 29.24], [1.42, 4.17, 27.17], [2.84, 2.75, 27.02], [2.83, 2.76, 24.97], [1.42, 4.18, 24.97], [1.57, 4.15, 22.95], [2.84, 2.62, 23.01], [2.84, 2.9, 21.1], [1.4, 4.26, 20.82], [1.42, 4.23, 18.73], [2.83, 2.82, 18.93], [5.67, 2.76, 28.97], [1.42, 4.18, 29.24], [4.25, 4.17, 27.17], [5.67, 2.75, 27.02], [5.67, 2.76, 24.97], [4.25, 4.18, 24.97], [4.1, 4.15, 22.95], [5.67, 2.83, 22.88], [5.67, 2.82, 20.66], [4.26, 4.25, 20.82], [4.25, 4.23, 18.73], [5.67, 2.82, 18.67]], "largest_force_eV_per_A": 0.059}, "run_times": ["structure search with the learned potential PET-MAD and D3 (78 atoms): 145 s on 16 vCPUs (AMD EPYC).", "r²SCAN+rVV10 relaxation of a slab in our DFT code, 3 runs (30 to 78 atoms): 108 to 2,555 s each on 16 vCPUs (Intel Xeon).", "r²SCAN+rVV10 single point of a slab in our DFT code, 3 runs (30 to 78 atoms): 86 to 714 s each on 16 vCPUs (Intel Xeon).", "r²SCAN+rVV10 relaxation of a slab in our DFT code, 2 runs (48 to 78 atoms): 166 to 668 s each on 16 vCPUs (Intel Xeon).", "r²SCAN+rVV10 single point of a slab in our DFT code, 2 runs (48 to 78 atoms): 55 to 162 s each on 16 vCPUs (Intel Xeon)."]}